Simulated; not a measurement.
{"formula": "Zn2Mo3O8", "space_group": "P6_3mc", "property": "Seebeck coefficient against doping and temperature", "of": {"carriers": "holes"}, "method": {"name": "Boltzmann equation at a constant relaxation time, on HSE06's bands with spin–orbit coupling, as our own script fitted them to its levels and r²SCAN's", "program": "The DFT code and BoltzTraP2 26.3.1", "known_error": "In our only tests with gaps over 1 eV in r²SCAN, on three oxides and TiCoSb, whose gaps reach 2.2 eV, it fell short of all 14 measured coefficients, typically by a third. Our checks add no k-points between the lines that a note describes, so a value can occasionally be off by several times what they show, above all where many bands cross near an edge, as in a supercell."}, "notes": ["Each mass is that of one parabolic band with as many holes and the same conductivity or Seebeck coefficient.", "The values without an axis are for grains of all orientations side by side.", "While one sign of carrier conducts, the coefficient depends on how the relaxation time changes with energy, and not on its length. The second set of values has scattering in proportion to the density of states, which in doped crystals missed measurements by more, nearly always falling short, and sometimes had the wrong sign.", "Doping only moves the Fermi level in the static crystal's bands, which is crude at 10²¹ per cm³. Phonon drag and polarons are left out, and whether the crystal can be so doped or so heated isn't calculated.", "The remaining notes are on the crystal's structure and ground state.", "In our tests on oxides, the gap in r²SCAN with a U missed measured ones by 0.5 eV on average, and was about as often too wide as too narrow.", "A U works against bonds between atoms of Mo or W, and favours moments in their place: in our tests with r²SCAN, it removed the pairs of MoO₂'s measured structure, and took the real La₂Mo₂O₇ from 9 to 67 meV per atom above the hull. This crystal has such bonds, so its energy above the hull is probably too high."], "caution": "Some of these results are doubtful; see the notes after them.", "values": {"net_doping_per_cm3": [1e+18, 1e+19, 1e+20, 1e+21], "seebeck_coefficient_microvolt_per_K": {"300 K": [810, 612, 414, 213], "600 K": [859, 660, 462, 263], "900 K": [879, 680, 482, 282]}, "seebeck_coefficient_with_scattering_by_density_of_states_microvolt_per_K": {"300 K": [809, 610, 412, 209], "600 K": [858, 660, 461, 262], "900 K": [887, 689, 490, 292]}, "seebeck_coefficient_by_axis_microvolt_per_K": {"a": {"300 K": [816, 617, 418, 218], "600 K": [861, 663, 464, 265], "900 K": [881, 683, 484, 285]}, "c": {"300 K": [802, 604, 405, 206], "600 K": [854, 656, 457, 258], "900 K": [null, null, null, null]}}, "conductivity_over_relaxation_time_1e18_per_ohm_m_s": {"300 K": [0.0017, 0.017, 0.17, 1.6], "600 K": [0.0012, 0.012, 0.11, 1.1], "900 K": [0.0009, 0.009, 0.09, 0.87]}, "conductivity_over_relaxation_time_by_axis_1e18_per_ohm_m_s": {"a": {"300 K": [0.0016, 0.016, 0.16, 1.5], "600 K": [0.0011, 0.011, 0.11, 1.1], "900 K": [0.00087, 0.0087, 0.086, 0.84]}, "c": {"300 K": [0.0019, 0.019, 0.19, 1.8], "600 K": [0.0013, 0.013, 0.13, 1.2], "900 K": [null, null, null, null]}}, "fermi_level_below_the_valence_band_top_eV": {"300 K": [-0.2, -0.14, -0.08, -0.02], "600 K": [-0.44, -0.32, -0.2, -0.08], "900 K": [-0.69, -0.51, -0.34, -0.15]}, "conductivity_mass_in_electron_masses": {"300 K": [17, 17, 17, 18], "600 K": [24, 24, 25, 26], "900 K": [31, 31, 31, 32]}, "seebeck_mass_in_electron_masses": {"300 K": [12, 12, 12, 11], "600 K": [8.4, 8.4, 8.4, 8.1], "900 K": [6.6, 6.6, 6.6, 6.3]}, "highest_power_factor_over_relaxation_time_1e10_W_per_m_K2_s": {"300 K": 7.3, "600 K": 7.6, "900 K": 6.9}, "doping_at_that_power_factor_per_cm3": {"300 K": 1e+21, "600 K": 1e+21, "900 K": 1e+21}, "seebeck_coefficient_at_that_power_factor_microvolt_per_K": {"300 K": 213, "600 K": 263, "900 K": 282}, "gap_of_these_bands_eV": 2.9}, "structure": {"cell": {"a": 5.773, "c": 9.91}, "sites": [["Zn", "2b", "1/3", "2/3", 0], ["Zn", "2b", "1/3", "2/3", 0.4318], ["Mo", "6c", 0.1454, 0.8546, 0.6982], ["O", "2a", 0, 0, 0.0554], ["O", "2b", "1/3", "2/3", 0.8039], ["O", "6c", 0.1669, 0.8331, 0.3146], ["O", "6c", 0.4882, 0.5118, 0.5831]], "relaxed_in": "r²SCAN+U (U = 2.7 eV on Mo)", "starting_structure": "a measured one from the Crystallography Open Database"}, "ground_state": {"method": "r²SCAN+U", "program": "dft", "energy_above_hull_meV_per_atom": 94, "magnetic_order": "none"}, "notes_on_the_results": {"notes": ["The holes are so heavy that they may hop rather than move in bands, which the calculation assumes.", "The bands are r²SCAN's, corrected by a fit to HSE06's own levels at 28 k-points. Near the edges the fit misses a point that is left out of it by about 3 meV, on average.", "The bands have a gap of 2.90 eV, against a gap of 1.91 eV in r²SCAN with spin–orbit coupling.", "Within 0.3 eV of their top, the valence bands have maxima at M (one valley), at H (2 valleys, 0.05 eV lower), at M (3 valleys, with one spin, 0.12 eV lower) and at A (one valley, 0.17 eV lower). Valleys with a barrier of under 15 meV between them count as one. Where the coupling parts the spins, a valley that is named for a point may lie beside it. Where two bands cross, the interpolation can make the crossing look like a valley.", "The sums count the calculated bands' states within 1.2 eV of the band edges, with BoltzTraP2's limit on the Fermi function's argument (fd._FD_XMAX) set to 60. For the second set, our script finds the mean squared velocity at each energy in bins of 0.005 meV, on up to eight randomly shifted k-meshes.", "BoltzTraP2 interpolated the bands from 72 k-points that symmetry leaves distinct, and misses further points near the edges by about 3 meV. The crystal's lattice planes lie up to 9.9 Å apart, so each k-point near a band edge was put on a line of 16 across the zone, at right angles to those planes. As a check, the sums were repeated with lines of half as many, and with a Fourier series that is smoother from one line to the next, each time with other random shifts. That changes the given tables of Seebeck coefficients and conductivities by 5% or less, with a coefficient's size taken as at least 86 μV/K and at most 500. Any that it changes by over 5%, or doesn't give, is null, as is an axis's coefficient wherever its conductivity is. So is any mass or power factor that rests on one, or itself changes by over 10%, or whose best doping isn't settled.", "The highest power factor is sought among the dopings of 10¹⁷ to 10²¹ per cm³ that give the coefficient the carriers' own sign, and leave the Fermi level within 0.5 eV of the gap. At 300, 600 and 900 K it is still rising at one of those limits."]}, "run_times": {"this_property": ["r²SCAN single point, 2 runs (26 atoms): 19 s (48 k-points) and 20 s (196 k-points) on 4 vCPUs.", "r²SCAN single point with band energies (26 atoms, 48 k-points, bands at 50 k-points): 18 s on 16 vCPUs (AMD EPYC).", "r²SCAN single point with band energies (26 atoms, 48 k-points, bands at 24 k-points): 24 s on 4 vCPUs (AMD EPYC).", "r²SCAN+SOC single point with band energies, 4 runs (26 atoms, 48 k-points): from 23 s (bands at 6 k-points) to 74 s (bands at 54 k-points) on 16 vCPUs, summing to 3.0 min.", "Gaussian-process model of a hybrid's correction to the bands, 3 runs: 1 s each on 4 vCPUs (AMD EPYC), summing to 3 s.", "HSE06+SOC single point with band energies, 4 runs (26 atoms, 18 k-points, light settings): from 2.2 min to 2.6 min (both of those: bands at 6 k-points) on 32 vCPUs (AMD EPYC), summing to 9.3 min.", "BoltzTraP2, band interpolation and Boltzmann transport, 3 runs (26 atoms, 24 bands): from 16 s (72 irreducible k-points) to 33 s (40 irreducible k-points) on 4 vCPUs (AMD EPYC), summing to 80 s.", "BoltzTraP2, band interpolation and search for valleys (26 atoms, 24 bands, 24 irreducible k-points): 2 s on 4 vCPUs (AMD EPYC).", "Together these used 6.0 vCPU-hours."]}}